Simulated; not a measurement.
{"formula": "ErPt3", "space_group": "Pm-3m", "property": "relaxed structure and ground state", "method": {"name": "BEEF-vdW", "program": "VASP 6.6.1", "in_general": "The crystal is relaxed with density functional theory in VASP, a plane-wave PAW code, using BEEF-vdW, a nonlocal van der Waals functional that was trained on molecules, solids and surfaces, with spin. DFT starts from a learned potential's guess (PET-MAD or PET-OMat) where that lies near the starting structure, and from the starting structure too where the guess goes far. A few collinear magnetic orders are tried wherever a moment survives, and the relaxation keeps the starting symmetry unless such an order lowers it. All this is at 0 K, for perfectly ordered crystals, without zero-point energy, spin–orbit coupling or a Hubbard U. VASP gives the energies, forces and stresses, and our own optimiser moves the atoms and the cell, with the stress corrected for the finite cutoff.", "caveats": ["Holding 4f in the core can leave false steps in formation energy against La and Lu, which keep it in the valence. We haven't measured them in BEEF-vdW. A frozen 4f shell overstates the lanthanides' contraction. In our r²SCAN tests against measured cells, insulators' volumes were typically 2% too large with Pr or Nd and 1 to 2% too small with Dy to Tm, against 0.5% too large with Y, La or Lu.", "Our PAW files hold the 4f electrons of Er in the core, as those of a trivalent ion, so its 4f moments and levels are left out unless a method treats that shell by name."]}, "notes": ["Er is calculated as trivalent, with its 4f electrons held in the core, so their moment and levels are left out.", "Holding 4f in the core can leave false steps in formation energy against La and Lu, which keep it in the valence. We haven't measured them in BEEF-vdW. A frozen 4f shell overstates the lanthanides' contraction. In our r²SCAN tests against measured cells, insulators' volumes were typically 2% too large with Pr or Nd and 1 to 2% too small with Dy to Tm, against 0.5% too large with Y, La or Lu."], "values": {"volume_Å3_per_atom": 17.56, "density_g_per_cm3": 17.79, "formation_energy_eV_per_atom": -1.058, "band_gap_eV": 0.0, "magnetic_order_without_4f_moments": "none"}, "structure": {"cell": {"a": 4.126}, "sites": [["Er", "1a", 0, 0, 0], ["Pt", "3c", 0, 0.5, 0.5]], "relaxed_in": "BEEF-vdW", "starting_structure": "a measured one from the Crystallography Open Database", "before_relaxation": {"space_group": "Pm-3m", "cell": {"a": 4.052}, "sites": [["Er", "1a", 0, 0, 0], ["Pt", "3c", 0, 0.5, 0.5]]}}, "measured": ["Measured at an unlisted temperature: a = 4.052 Å (Erdmann and Keller, Journal of Solid State Chemistry 7, 40, 1973; COD 1524324). The relaxed volume is 5.6% larger."], "notes_on_the_results": {"notes": ["Relaxed ErPt₃: space group Pm-3m, 4 atoms in the primitive cell, 17.56 Å³ per atom, 17.79 g/cm³", "Neighbours: Er has 12 Pt at 2.92 Å [cuboctahedron]. Pt has 4 Er at 2.92 Å and 8 Pt at 2.92 Å [cuboctahedron].", "Formation energy: −1.058 eV per atom, from hcp Er (space group P6_3/mmc) and fcc Pt (space group Fm-3m, ferromagnetic in BEEF-vdW, unlike the real metal).", "Magnetism: no moments. No lower state came from starting with parallel or opposed spins. Er's 4f moment is left out, since its 4f electrons are held in the core.", "Band gap (BEEF-vdW): none, so it is a metal. The density of states at the Fermi level, averaged over about 0.1 eV, is 0.79 per eV per atom."]}, "run_times": {"this_calculation": ["The learned potential PET-OMat, first guess at the structure, which DFT may not use (4 atoms): 12 s on 4 vCPUs (Intel Xeon).", "VASP, BEEF-vdW single point, 10 runs (light settings): from 13 s (4 atoms, 432 k-points) to 82 s (8 atoms, 6×6×6 k-mesh, spin-polarised) on 16 vCPUs, summing to 7.3 min.", "The learned potential PET-OMat, finite-difference Hessian to precondition DFT's relaxation, 2 runs (4 atoms): 8 s each on 4 vCPUs (Intel Xeon).", "VASP, BEEF-vdW relaxation, 2 runs (4 atoms, 3 steps): 36 s (7×7×7 k-mesh) and 2.5 min (1,458 k-points) on 16 vCPUs.", "VASP, BEEF-vdW single point with band energies (4 atoms, 686 k-points, bands at 78 k-points): 66 s on 16 vCPUs (AMD EPYC).", "Together these used 3.1 vCPU-hours."]}}